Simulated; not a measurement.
{"formula": "Al2Se2IBr", "space_group": "Cm", "property": "spin–orbit splittings at the band edges", "method": {"name": "r²SCAN with spin–orbit coupling", "program": "dft", "known_error": "In our tests on 11 semiconductors with no atom heavier than tellurium, r²SCAN's split-off energies were typically 5% under the measured ones (in Carrier and Wei, arXiv:cond-mat/0403409), while its gaps are usually too narrow, and its spin splittings have had only one test against measurement (Sakano et al., arXiv:1205.3005)."}, "notes": ["The bands, and so the gap, were made self-consistent with spin–orbit coupling, with no atom moved.", "Coordinates of k are in the reciprocal axes of the conventional cell.", "The remaining notes are on the crystal's structure and ground state.", "The gap in r²SCAN+rVV10 is typically 20 to 30% too narrow, by our tests.", "With spin–orbit coupling a gap in r²SCAN+rVV10 is usually too narrow, so it needn't be nearer the real one than the gap without."], "values": {"r²SCAN_gap_without_the_coupling_eV": 2.37, "r²SCAN_gap_with_the_coupling_eV": 2.26, "valence_top_at": "Γ", "conduction_bottom_at": "near k = (0.48, 0, 0.02)", "valence_spin_splitting_meV": 0, "valence_spin_splitting_coefficient_α_eV_Å": 0.11, "conduction_spin_splitting_meV": 1}, "structure": {"cell": {"a": 14.774, "b": 3.866, "c": 7.042, "beta": 115.28}, "sites": [["Al", "2a", 0, 0, 0], ["Al", "2a", 0.3554, 0, 0.0995], ["Se", "2a", 0.5379, 0, 0.2332], ["Se", "2a", 0.8164, 0, 0.8666], ["I", "2a", 0.2909, 0, 0.3707], ["Br", "2a", 0.0629, 0, 0.7584]], "relaxed_in": "r²SCAN+rVV10", "starting_structure": "a calculated one from the Open Quantum Materials Database"}, "ground_state": {"method": "r²SCAN+rVV10", "program": "dft", "energy_above_hull_meV_per_atom": 21, "magnetic_order": "none"}, "notes_on_the_results": {"notes": ["Without the coupling, neither edge is a threefold level that lies clear of the other bands, so no split-off energy is given.", "Spins at the valence edge: the band's two branches lie within 1 meV of each other. Near Γ they part by 2αk, with a linear coefficient α of 0.11 eV Å along [0 1 0], under 0.05 roughly along [1 0 3], and next to nothing at right angles to both. The spins keep mostly to one axis, along [1 0 −2]. Their component along it makes up 93% of their squared length, with each direction of k weighted by its splitting squared. But the spin–orbit field that splits the branches keeps less to one axis than the spins do, since they follow it more fully along some axes than along others. The field's share, which is the largest α² over the sum of α² along α's three principal axes, is 90%, and counts as the overall share. Rashba's pattern makes up 54% of the spins' squared length, with the same weights.", "Spins at the conduction edge: the band's two branches lie within 1 meV of each other. The edge is a valley away from the k-points at which time reversal makes them meet, so it has no linear coefficient."]}, "run_times": {"this_property": ["r²SCAN single point, 2 runs (6 atoms): 5 s (48 k-points) and 10 s (240 k-points) on 4 vCPUs (AMD EPYC).", "r²SCAN single point with band energies, 2 runs (6 atoms, 48 k-points): 6 s (bands at 12 k-points) and 13 s (bands at 104 k-points) on 4 vCPUs (AMD EPYC).", "r²SCAN+SOC single point with band energies (6 atoms, 48 k-points, with a search for the band edges over many further k-points): 13 s on 16 vCPUs (AMD EPYC).", "Together these used 5.7 vCPU-minutes."]}}